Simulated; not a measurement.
{"formula": "BiRhSe", "space_group": "P2_13", "property": "large polarons", "method": {"name": "r²SCAN, by Fröhlich's model and Feynman's solution of it, from the band masses, the Born charges and the vibrations at Γ", "program": "dft", "known_error": "In our tests on six simple semiconductors and halides, the electrons' coupling lay within 20% of the value that follows from measurements in five (listed by Devreese, arXiv:cond-mat/0004497) and was half of it in CuCl (whose measured phonon we took from memory), and holes, edges of d or f bands and compounds of Pb, Bi or Po weren't tested."}, "notes": ["Spin–orbit coupling is left out. Where an edge is made of the levels of Bi or Se, other than s levels, it can change that carrier's mass severalfold, and the other values change with the mass.", "Masses are in electron masses, at the polar phonons' energy from each band edge, and α is the Fröhlich coupling. The model leaves out short-range forces, which can trap a carrier whatever its α.", "Here k is in the reciprocal vectors of the cell that is given.", "The remaining notes are on the crystal's structure and ground state.", "Without spin–orbit coupling, the gap in r²SCAN of a compound of Pb, Bi or Po can be far wider than the real one, as it is in PbTe and Bi₂Te₃.", "With spin–orbit coupling a gap in r²SCAN is usually too narrow, so it needn't be nearer the real one than the gap without."], "caution": "Some of these results are doubtful; see the notes after them.", "structure": {"cell": {"a": 6.34}, "sites": [["Bi", "4a", 0.371, 0.371, 0.371], ["Rh", "4a", 0.0125, 0.0125, 0.0125], ["Se", "4a", 0.622, 0.622, 0.622]], "relaxed_in": "r²SCAN", "starting_structure": "a calculated one from the Materials Project"}, "values": {"electron_frohlich_coupling": null, "electron_polaron_binding_meV": null, "electron_polaron_mass_m_e": null, "hole_frohlich_coupling": 0.126, "hole_polaron_binding_meV": 2.6, "hole_polaron_mass_m_e": 0.33, "mean_longitudinal_polar_phonon_meV": 20}, "ground_state": {"method": "r²SCAN", "program": "dft", "energy_above_hull_meV_per_atom": 0, "magnetic_order": "none"}, "notes_on_the_results": {"notes": ["ε∞ is 27.06 and ε₀ is 35.0, and 1/ε∞ − 1/ε₀, as a mean over directions, is 0.00836. The longitudinal polar modes that screen most lie between 11 and 28 meV.", "Electrons, at a point near k = (0.46, 0.46, 0.46): the conductivity mass is 0.40, and α uses ⟨√m⟩² = 0.43, over 2 bands. Summed over the polar modes, α is 0.14, and with a mean phonon of 20 meV the length √(ħ/2mω) is 20.8 Å. The polaron is bound by 2.9 meV, and its mass is 0.41. With the band's anisotropy, the coupling is taken to add to the polaron's mass as α = 0.16 would in a round band. By direction and band, the masses run from about 0.22 to 0.82 or more, so one mass stands for them only roughly. None of these numbers for the electrons counts as a value, since in r²SCAN another valley at a point near k = (0.12, 0, 0), or a flat stretch of the band, lies within 0.05 eV of their edge, and the model leaves that out.", "Holes, at a point near k = (0.39, 0, 0.33): the conductivity mass is 0.32, and α uses ⟨√m⟩² = 0.33. Summed over the polar modes, α is 0.13, and with a mean phonon of 20 meV the length √(ħ/2mω) is 23.8 Å. The polaron is bound by 2.6 meV, and its mass is 0.33.", "With so narrow a calculated gap, ε∞ and a light band's mass can be far off, and the polarons' values with them."]}, "run_times": {"this_property": ["r²SCAN DFPT Γ-point phonons, permittivity and Born charges with their ground state (12 atoms, 250 k-points, further k-points of its own for the field's response): 1.9 min on 16 vCPUs (AMD EPYC).", "r²SCAN single point with band energies, 2 runs (12 atoms, 5×5×5 k-mesh): 20 s (bands at 134 k-points) and 20 s (bands at 197 k-points) on 16 vCPUs (AMD EPYC).", "r²SCAN single point with band energies, 4 runs (12 atoms, 5×5×5 k-mesh): from 11 s (bands at 1 k-point) to 14 s (bands at 7 k-points) on 4 vCPUs (AMD EPYC), summing to 52 s.", "Together these used 44 vCPU-minutes."]}}